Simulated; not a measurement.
{"property": "adsorption energy", "adsorbate": "N", "adsorbate_name": "nitrogen atom", "adsorbate_formula": "N", "surface": "amorphous SiO₂ with 4.1 OH per nm²", "series": ["Adsorption of single atoms on amorphous SiO₂ with 4.1 OH per nm², changing the element", "Adsorption of NHx on amorphous SiO₂ with 4.1 OH per nm², changing the number of H", "Adsorption of N on hydroxylated amorphous oxides, changing the oxide", "Adsorption of N on hydroxylated SiO₂, changing its form and face", "Adsorption of N on the metals, nitrides and oxides that meet in selective deposition, changing the surface", "Adsorption of N on amorphous SiO₂, changing how the surface is ended"], "definition": "The energy of the slab with one adsorbate, less those of the relaxed clean slab and the free adsorbate, so that a negative one means binding. It has no zero-point, thermal or spin–orbit term.", "method": "Plane-wave PAW DFT, with a dipole correction and Gaussian smearing of 0.01 eV, extrapolated to none. r²SCAN+rVV10 relaxed the slabs at a cutoff of 570 eV with the Γ point. rev-vdW-DF2, RPBE-D3, HSE06-D3 and ωB97M-V are self-consistent single points on those structures, at 510 eV (570 for ωB97M-V). D3 is the dftd3 library's, with zero damping for RPBE and Becke–Johnson damping for HSE06. The free adsorbate is in a box, at Γ. The DFT code's cutoffs are the middle of a smooth edge, and its single points have its search for lower electronic states. Its runs with the adsorbate are spin-polarised, with the total moment held.", "slab": "The slab was cut from a glass that the learned potential PET-MAD-S 1.6 quenched from the melt, and that r²SCAN+rVV10 relaxed to zero stress. Its lower part is held, and the cut bonds there are capped with H or OH. That potential chose which silanols to condense, and annealed the top, and r²SCAN+rVV10 then chose among several forms. Its cell has 60 O, 29 Si and 12 H, and one adsorbate on one side, which is 0.69 per nm².", "search": "The learned potential PET-MAD with D3 proposed poses from 64 starts and 8 further moves. DFT took a few steps in 20 trials, starting with 1 or 3 unpaired electrons, and went on to relax 3. The search didn't look for reactions with the surface or for sites beneath it, which may lie lower. Starts were put in contact, so a barrier may lie between the gas and a structure here.", "known_errors": "Against 14 measured energies of small molecules on hydroxylated silica, r²SCAN+rVV10 failed our check. It missed them by 0.51 eV on average (95% of their mean), mostly binding too strongly, and changes between like cases by 0.30 eV (326%). The other methods' errors in the energies were 83% in rev-vdW-DF2, 78% in RPBE-D3, 101% in HSE06-D3 and 93% in ωB97M-V. All but one of those cases set a powder against the best site of a small patch of glass, which has deep hollows and strained Si. They leave out additions across a Si–O bond, by a rule made after the first results. On quartz, the one crystal, r²SCAN+rVV10's error was 5%. None of those adsorbates was a radical or a reactive fragment. In 76 adsorptions of molecules on silicon and, less often, its oxide and nitride, mostly weak ones, the mean differences from our values corrected to CCSD(T) were 8% (0.05 eV) for r²SCAN+rVV10, 10% for rev-vdW-DF2, 12% for ωB97M-V, 15% for RPBE-D3 and 17% for HSE06-D3. In 70 random cases, two searches that were at least as thorough as this one differed by over 0.05 eV in five (by up to 1.2 eV, or about 50%), and in a sixth only one of them found a minimum with the molecule whole. So a lower structure is missed in a few per cent or more. In 25 cases, 1.3 to 2 times the area moved the energy by 0.02 eV on average (1%), and 0.19 at most. In 27 cases on nine crystalline faces, a slab half as thick again moved it by 0.01 eV on average (1%) and 0.08 at most, but on rutile TiO₂(110) the thickness moved it by up to 0.3 eV (12%). ", "notes": ["This is one patch of 1.5 nm² of one glass, whose sites differ from each other and from other patches'. It has strained small rings, and hollows about 5 Å deep.", "The energies here count from a higher, metastable form."], "adsorption_energy_eV": {"r²SCAN+rVV10": -1.12, "rev-vdW-DF2": -1.55, "RPBE-D3": -1.44, "HSE06-D3": -1.22, "ωB97M-V": -1.04}, "the_same_from_half_of_N2_eV": {"r²SCAN+rVV10": 3.67, "rev-vdW-DF2": 3.61, "RPBE-D3": 3.62, "HSE06-D3": 3.68, "ωB97M-V": 3.97}, "in_r²SCAN+rVV10": {"geometry": {"about": "A bond here is a distance within 0.4 Å of the sum of two covalent radii, or 0.3 Å with H.", "binding": "It is bonded to 1 O and 1 Si of the surface. It accepts 1 hydrogen bond. Within the slab 1 Si–O bond opened.", "bonds_to_the_surface": {"adsorbate N to surface Si (which had bonds to 4 O)": {"ang": [1.76], "bond_index_ICOBI": [0.73]}, "adsorbate N to surface O (which had bonds to 2 Si)": {"ang": [1.37], "bond_index_ICOBI": [1.27]}}, "hydrogen_bonds_ang": [{"surface O–H···N": 1.78}], "height_of_its_lowest_N_over_the_outermost_O_ang": -0.91, "largest_move_in_the_slab_but_for_H_ang": {"O": 1.03}, "shortest_distance_to_its_periodic_images_ang": 12.04}, "parts_of_the_energy_eV": {"straining_the_slab": 4.11, "joining_the_two_in_those_shapes": -5.23}, "rVV10's_term_within_the_whole_eV": -0.07, "bader_charges_e": {"net_on_the_adsorbate's_atoms": -0.69, "at_its_closest_bonds_before_and_after": {"surface Si (which had bonds to 4 O)": [3.35, 3.3], "surface O (which had bonds to 2 Si)": [-1.69, -0.95]}}, "shift_of_the_vacuum_level_on_adsorption_eV": -0.11, "moments_muB": {"free_adsorbate": 3.0, "clean_slab": 0.0, "slab_with_the_adsorbate": 1.0, "of_which_on_the_adsorbate_by_hirshfeld": 0.64, "largest_on_an_atom_of_the_slab": {"O": 0.23}}, "vibrations": {"about": "Harmonic and unscaled. The slab is fixed but for atoms bonded to the adsorbate (unless 6.5 or more times as heavy as their partner), so some modes are partly the slab's. The zero-point change is with all of it fixed. The adsorbed list has only modes with over 12% of their kinetic energy on the adsorbate. Modes against the surface are rough, and those under 100 cm⁻¹ aren't listed.", "adsorbed_per_cm": [1164], "change_of_zero_point_energy_on_adsorption_eV": 0.11}, "other_relaxed_structures": [{"binding": "It is bonded to 1 O and 1 Si of the surface. Within the slab 1 Si–O bond opened.", "closest_bonds": ["adsorbate N to surface Si (which had bonds to 4 O), 1.79 Å", "adsorbate N to surface O (which had bonds to 2 Si), 1.40 Å"], "energy_from_the_same_zero_eV": -1.01}, {"binding": "It has become HNO (with OH from the slab, bonded to the surface's Si). Within the slab 1 Si–O bond opened.", "energy_from_the_same_zero_eV": -1.12}], "structure": {"about": "In Å, from the slab's nearest atom, with z along the outward normal.", "cell_ang": [[12.048, 0.0, 0.0], [-0.184, 12.041, 0.0], [0.0, 0.0, 28.0]], "adsorbate": ["N 0.41 -1.30 0.01"], "nearest_atoms_of_the_slab": ["O 0.00 0.00 0.00", "Si 2.06 -1.38 -0.59", "H -0.50 -2.84 0.09", "Si -1.64 0.36 -0.25", "O 2.16 -0.21 -1.69", "O 2.21 -2.91 -1.14", "O -1.25 -3.45 -0.11", "O 3.19 -1.03 0.52", "O -2.43 -1.03 -0.26", "O -0.72 -0.97 -2.94", "Si -2.46 -2.58 -0.72", "H 3.44 -1.71 1.15", "O -1.72 1.09 -1.71", "O -0.13 -3.47 -3.01", "O -2.18 1.30 0.92", "Si 1.85 0.42 -3.13"]}}, "orbital_levels_from_the_vacuum_eV": {"about": "A thin slab's edges differ from a thick crystal's, and may be those of either face. An empty level within 1.2 eV of the vacuum is left out.", "r²SCAN+rVV10": {"clean_slab_over_the_whole_zone": {"highest_filled": -8.15, "lowest_empty": -1.94}, "free_adsorbate": {"highest_filled": -8.85, "lowest_empty": -3.11}, "with_the_adsorbate_on_the_mesh": {"highest_filled": -6.82, "lowest_empty": -4.32, "shares_of_those_on_the_adsorbate": [0.44, 0.61]}}, "HSE06": {"clean_slab_over_the_whole_zone": {"highest_filled": -9.09, "lowest_empty": -1.75}, "free_adsorbate": {"highest_filled": -9.79, "lowest_empty": -2.74}, "with_the_adsorbate_on_the_mesh": {"highest_filled": -7.7, "lowest_empty": -3.85, "shares_of_those_on_the_adsorbate": [0.45, 0.61]}}}, "runs_below": "They are those on the slab with its adsorbate, and any that ran out of memory. The references' had like inputs, and are left out with their warnings. The first steps were stopped after six on purpose, which the DFT code can call a failure.", "run_times": ["search for poses with the learned potential PET-MAD-S 1.6.0 and D3 (102 atoms): 921 s on 16 vCPUs (AMD EPYC).", "r²SCAN+rVV10 first steps from several poses in the DFT code, 5 runs (102 atoms): 439 to 624 s each on 8 vCPUs (AMD EPYC).", "r²SCAN+rVV10 relaxation, 3 runs (102 atoms): 112 to 235 s each on 8 vCPUs (AMD EPYC).", "r²SCAN+rVV10 forces at displaced structures, for vibrations, in the DFT code (102 atoms): 1,198 s on 8 vCPUs (AMD EPYC).", "r²SCAN+rVV10 single point, 3 runs (102 atoms): 128 to 319 s each on 8 vCPUs (AMD EPYC).", "rev-vdW-DF2 and RPBE single points (102 atoms): 120 s on 8 vCPUs (AMD EPYC).", "HSE06 single point (102 atoms): 16 s on one H200.", "ωB97M-V single point (102 atoms): 44 s on one H200."]}